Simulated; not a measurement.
{"property": "adsorption energy", "adsorbate": "NH2", "adsorbate_name": "amino radical", "adsorbate_formula": "H2N", "surface": "bare anatase TiO₂(001)", "series": ["Adsorption of NHx on bare anatase TiO₂(001), changing the number of H", "Adsorption of the radicals CH3, NH2, OH and F on bare anatase TiO₂(001), changing the element", "Adsorption of NH2 on bare TiO₂ and SrTiO₃, changing the form and face", "Adsorption of NH2 on anatase TiO₂(001), changing how the surface is ended"], "definition": "The energy of the slab with one adsorbate, less those of the relaxed clean slab and the free adsorbate, so that a negative one means binding. It has no zero-point, thermal or spin–orbit term.", "method": "Plane-wave PAW DFT, with a dipole correction and Gaussian smearing of 0.01 eV, extrapolated to none. r²SCAN+rVV10 relaxed the slabs at a cutoff of 570 eV with a shifted 2×2 mesh. rev-vdW-DF2, RPBE-D3, HSE06-D3 and ωB97M-V are self-consistent single points on those structures, at 510 eV (570 for ωB97M-V). D3 is the dftd3 library's, with zero damping for RPBE and Becke–Johnson damping for HSE06. The free adsorbate is in a box, at Γ. The DFT code's cutoffs are the middle of a smooth edge, and its single points have its search for lower electronic states. Its runs with the adsorbate are spin-polarised, with the total moment held.", "slab": "The slab was cut from the bulk crystal, with 4 trilayers, of which the lowest 2 are held. Its back is bare and relaxed. Its cell has 72 O and 36 Ti, and one adsorbate on one side, which is 0.78 per nm².", "search": "The learned potential PET-MAD with D3 proposed poses from 80 starts and 24 further moves. DFT took a few steps in 9 trials, and went on to relax 3. The search was for the whole molecule, and didn't look for its reactions, whose products may lie much lower. Starts were put in contact, so a barrier may lie between the gas and a structure here.", "known_errors": "Against 25 measured energies of small molecules on bare MgO, TiO₂ and ZnO, r²SCAN+rVV10 passed our check. It missed them by 0.12 eV on average (20% of their mean), always binding too strongly, and changes between like cases by 0.08 eV (23%). The other methods' errors in the energies were 9% in rev-vdW-DF2, 17% in RPBE-D3, 24% in HSE06-D3 and 19% in ωB97M-V. None of those adsorbates was a radical or a reactive fragment, so this case counts as unchecked. In 76 adsorptions of molecules on silicon and, less often, its oxide and nitride, mostly weak ones, the mean differences from our values corrected to CCSD(T) were 8% (0.05 eV) for r²SCAN+rVV10, 10% for rev-vdW-DF2, 12% for ωB97M-V, 15% for RPBE-D3 and 17% for HSE06-D3. In 70 random cases, two searches that were at least as thorough as this one differed by over 0.05 eV in five (by up to 1.2 eV, or about 50%), and in a sixth only one of them found a minimum with the molecule whole. So a lower structure is missed in a few per cent or more. In 25 cases, 1.3 to 2 times the area moved the energy by 0.02 eV on average (1%), and 0.19 at most. In 27 cases on nine crystalline faces, a slab half as thick again moved it by 0.01 eV on average (1%) and 0.08 at most, but on rutile TiO₂(110) the thickness moved it by up to 0.3 eV (12%).", "notes": ["This slab is the plain cut, which leaves out any reconstruction of the real clean face. An adsorbate can open its strained Ti–O–Ti bridges.", "The energies here count from a higher, metastable form."], "adsorption_energy_eV": {"r²SCAN+rVV10": -1.65, "rev-vdW-DF2": -1.67, "RPBE-D3": -1.56, "HSE06-D3": -1.69, "ωB97M-V": -1.51}, "agreement": "The 5 functionals agree on the sign. They span 0.18 eV, or 11% of r²SCAN+rVV10's value.", "in_r²SCAN+rVV10": {"geometry": {"about": "A bond here is a distance within 0.4 Å of the sum of two covalent radii, or 0.3 Å with H.", "binding": "Its N is bonded to 1 Ti of the surface. Within the slab 1 Ti–O bond opened.", "bonds_to_the_surface": {"adsorbate N (which had bonds to 2 H) to surface Ti (which had bonds to 5 O)": {"ang": [2.08], "bond_index_ICOBI": [0.55]}}, "height_of_its_lowest_N_over_the_outermost_O_ang": 1.03, "its_most_changed_bonds_free_and_adsorbed_ang": {"N–H": [[1.026, 1.015], [1.026, 1.015]]}, "angles_free_and_adsorbed_deg": {"at its bonded N": [[102.8], [108.7]]}, "largest_move_in_the_slab_but_for_H_ang": {"O": 1.42}, "shortest_distance_to_its_periodic_images_ang": 9.68}, "parts_of_the_energy_eV": {"straining_the_slab": 0.6, "straining_the_adsorbate": 0.03, "joining_the_two_in_those_shapes": -2.28}, "rVV10's_term_within_the_whole_eV": -0.08, "bader_charges_e": {"net_on_the_adsorbate's_atoms": -0.03, "at_its_closest_bonds_before_and_after": {"adsorbate N (which had bonds to 2 H)": [-0.67, -0.9], "surface Ti (which had bonds to 5 O)": [2.29, 2.29]}}, "dipole_of_the_free_adsorbate_debye": 1.77, "shift_of_the_vacuum_level_on_adsorption_eV": -0.03, "moments_muB": {"free_adsorbate": 1.0, "clean_slab": 0.0, "slab_with_the_adsorbate": 1.0, "of_which_on_the_adsorbate_by_hirshfeld": 0.7}, "vibrations": {"about": "Harmonic and unscaled. The slab is fixed but for atoms bonded to the adsorbate (unless 6.5 or more times as heavy as their partner), so some modes are partly the slab's. The zero-point change is with all of it fixed. The adsorbed list has only modes with over 12% of their kinetic energy on the adsorbate. Modes against the surface are rough, and those under 100 cm⁻¹ aren't listed.", "free_per_cm": [3455, 3361, 1531], "adsorbed_per_cm": [3594, 3494, 1523, 613, 567, 508, 395, 357, 260, 207], "change_of_zero_point_energy_on_adsorption_eV": 0.16}, "other_relaxed_structures": [{"binding": "Its N is bonded to 1 Ti of the surface. It donates 1 hydrogen bond. Within the slab 1 Ti–O bond opened.", "closest_bonds": ["adsorbate N (which had bonds to 2 H) to surface Ti (which had bonds to 5 O), 2.09 Å"], "energy_from_the_same_zero_eV": -1.59}, {"binding": "Its N is bonded to 1 O and 1 Ti of the surface. It donates 1 hydrogen bond. Within the slab 1 Ti–O bond opened.", "closest_bonds": ["adsorbate N (which had bonds to 2 H) to surface Ti (which had bonds to 5 O), 2.28 Å", "adsorbate N (which had bonds to 2 H) to surface O (which had bonds to 2 Ti), 1.41 Å"], "energy_from_the_same_zero_eV": -1.3}], "structure": {"about": "In Å, from the slab's nearest atom, with z along the outward normal.", "cell_ang": [[11.325, 0.0, 0.0], [0.0, 11.325, 0.0], [0.0, 0.0, 25.0]], "adsorbate": ["N -0.01 1.21 1.69", "H 0.81 1.53 2.19", "H -0.84 1.54 2.18"], "nearest_atoms_of_the_slab": ["Ti 0.00 0.00 0.00", "O 0.00 3.47 1.44", "O -1.82 0.45 -0.36", "O 1.82 0.45 -0.36", "O 0.00 -1.63 0.64", "O -3.73 2.36 0.52", "O 3.73 2.36 0.52", "Ti 0.00 4.53 0.14", "O 0.00 0.11 -1.96", "Ti -3.77 0.28 -0.02", "Ti 3.77 0.28 -0.02"]}}, "orbital_levels_from_the_vacuum_eV": {"about": "A thin slab's edges differ from a thick crystal's, and may be those of either face. An empty level within 1.2 eV of the vacuum is left out.", "r²SCAN+rVV10": {"clean_slab_over_the_whole_zone": {"highest_filled": -6.82, "lowest_empty": -4.43}, "free_adsorbate": {"highest_filled": -7.51, "lowest_empty": -3.56}, "clean_slab_on_the_mesh": {"highest_filled": -6.86, "lowest_empty": -4.22}, "with_the_adsorbate_on_the_mesh": {"highest_filled": -6.84, "lowest_empty": -4.84, "shares_of_those_on_the_adsorbate": [0.0, 0.59]}}, "HSE06": {"clean_slab_over_the_whole_zone": {"highest_filled": -7.5, "lowest_empty": -3.97}, "free_adsorbate": {"highest_filled": -8.4, "lowest_empty": -3.23}, "clean_slab_on_the_mesh": {"highest_filled": -7.55, "lowest_empty": -3.75}, "with_the_adsorbate_on_the_mesh": {"highest_filled": -7.53, "lowest_empty": -4.48, "shares_of_those_on_the_adsorbate": [0.0, 0.61]}}}, "runs_below": "They are those on the slab with its adsorbate, and any that ran out of memory. The references' had like inputs, and are left out with their warnings. The first steps were stopped after six on purpose, which the DFT code can call a failure.", "run_times": ["search for poses with the learned potential PET-MAD-S 1.6.0 and D3 (111 atoms): 761 s on 16 vCPUs (Intel Xeon).", "r²SCAN+rVV10 first steps from several poses in the DFT code, 3 runs (111 atoms): 337 to 4,410 s each on 8 vCPUs (AMD EPYC, Intel Xeon).", "r²SCAN+rVV10 relaxation, 3 runs (111 atoms): 379 to 1,399 s each on 8 vCPUs (AMD EPYC, Intel Xeon).", "run in the DFT code that needed more memory: 708 s on 8 vCPUs (Intel Xeon).", "r²SCAN+rVV10 forces at displaced structures, for vibrations, in the DFT code (111 atoms): 1,502 s on 16 vCPUs (AMD EPYC).", "r²SCAN+rVV10 single point, 3 runs (111 atoms): 272 to 1,386 s each on 16 vCPUs (AMD EPYC, Intel Xeon).", "rev-vdW-DF2 and RPBE single points (111 atoms): 231 s on 16 vCPUs (Intel Xeon).", "run in the DFT code that needed more memory, 2 runs: 1,915 to 2,355 s each on 16 vCPUs (Intel Xeon).", "HSE06 single point (111 atoms): 827 s on 32 vCPUs (AMD EPYC).", "ωB97M-V single point (111 atoms): 3,875 s on 32 vCPUs (AMD EPYC)."]}